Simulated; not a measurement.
{"formula": "Ca3YPd8", "space_group": "R3m", "property": "relaxed structure and formation energy", "method": {"name": "r²SCAN", "program": "dft", "known_error": "On alloys and other crystals with few anions or none in our tests, it missed measured formation enthalpies by 0.05 eV per atom and volumes by 1.5% on average. Its competing phases and elements may have used any of our builds. Put on one zero, their energies agreed within 0.13 meV per atom in nine of ten, but about one magnetic run in fifty ended in another state."}, "notes": ["A learned potential took the relaxation's first steps, and DFT finished it. No distortion of lower symmetry was looked for, except any that an order of spins or orbitals brings, so the crystal may be unstable against one.", "The hull is built from a list of measured and predicted phases of these elements, in the same method. Most of those were relaxed by a learned potential and then loosely by DFT, which in a few left the potential's cell as it was.", "In our tests the cohesive energies of 22 transition metals missed by 0.4 eV per atom on average, and a compound carries its elements' errors in proportion.", "The states at the Fermi level are averaged over about 0.1 eV.", "A label such as Ca1 counts that element's sites, in the structure's order.", "The formation energy is relative to fcc Ca, hcp Y (ferromagnetic in r²SCAN, unlike the real metal; the moments lower that metal by about 40 meV per Y atom) and fcc Pd (ferromagnetic in r²SCAN, unlike the real metal; the moments lower that metal by about 10 meV per Pd atom).", "Our list of phases has no other structure of this formula, so none was compared."], "structure": {"cell": {"a": 5.422, "c": 26.547}, "sites": [["Ca", "3a", 0, 0, 0], ["Ca", "3a", 0, 0, 0.1236], ["Ca", "3a", 0, 0, 0.4956], ["Y", "3a", 0, 0, 0.6222], ["Pd", "3a", 0, 0, 0.3103], ["Pd", "3a", 0, 0, 0.8103], ["Pd", "9b", 0.1658, 0.8342, 0.8947], ["Pd", "9b", 0.1676, 0.8324, 0.3925]], "relaxed_in": "r²SCAN", "before_relaxation": {"source": "a calculated one from the Alexandria database", "space_group": "R3m", "cell": {"a": 5.482, "c": 26.655}, "sites": [["Ca", "3a", 0, 0, 0], ["Ca", "3a", 0, 0, 0.124], ["Ca", "3a", 0, 0, 0.496], ["Y", "3a", 0, 0, 0.6225], ["Pd", "3a", 0, 0, 0.3105], ["Pd", "3a", 0, 0, 0.8106], ["Pd", "9b", 0.1657, 0.8343, 0.8951], ["Pd", "9b", 0.1676, 0.8324, 0.3927]]}}, "values": {"formation_energy_eV_per_atom": -0.736, "energy_above_hull_meV_per_atom": 29, "cohesive_energy_eV_per_atom": 4.33, "band_gap_eV": 0.0, "states_at_fermi_level_per_eV_per_atom": 0.68, "unenhanced_sommerfeld_coefficient_mJ_per_K2_per_mol_of_atoms": 1.59, "density_g_per_cm3": 7.82, "volume_Å3_per_atom": 18.77, "magnetic_order": "none", "dimensions_of_bonding": 3, "is_polar": true, "nearest_neighbours_Å": {"Pd–Pd": 2.69, "Ca–Pd": 3.13, "Y–Pd": 3.15}, "neighbours": {"Ca1": "12 Pd (6 at 3.13, 3 at 3.19 and 3 at 3.20 Å), 1 Ca at 3.28 Å and 3 Y at 3.35 Å", "Ca2": "12 Pd (3 at 3.18, 3 at 3.19 and 6 at 3.21 Å) and 4 Ca (1 at 3.28 and 3 at 3.29 Å)", "Ca3": "12 Pd (3 at 3.16, 3 at 3.17 and 6 at 3.22 Å), 3 Ca at 3.29 Å and 1 Y at 3.36 Å", "Y": "12 Pd (6 at 3.15, 3 at 3.16 and 3 at 3.18 Å) and 4 Ca (3 at 3.35 and 1 at 3.36 Å)", "Pd1": "6 Pd at 2.69 Å, 3 Y at 3.18 Å and 3 Ca at 3.19 Å [icosahedron]", "Pd2": "6 Pd at 2.73 Å and 6 Ca (3 at 3.17 and 3 at 3.18 Å) [icosahedron]", "Pd3": "6 Pd (1 at 2.69, 2 at 2.70 and 3 at 2.73 Å), 2 Y at 3.15 Å and 4 Ca (1 at 3.19, 1 at 3.20 and 2 at 3.22 Å) [icosahedron]", "Pd4": "6 Pd (1 at 2.69, 2 at 2.70 and 3 at 2.73 Å), 5 Ca (2 at 3.13, 1 at 3.16 and 2 at 3.21 Å) and 1 Y at 3.16 Å [icosahedron]"}, "lowest_mixture_of_other_formulas": [{"formula": "CaPd2", "space_group": "Fd-3m", "share_of_atoms": 0.75, "formation_energy_eV_per_atom": -0.716, "structure_is_from": "the Materials Project"}, {"formula": "Y3Pd5", "space_group": "Cmcm", "share_of_atoms": 0.167, "formation_energy_eV_per_atom": -0.93, "structure_is_from": "Alexandria"}, {"formula": "YPd3", "space_group": "Pm-3m", "share_of_atoms": 0.083, "formation_energy_eV_per_atom": -0.883, "structure_is_from": "the Materials Project"}], "energy_above_that_mixture_meV_per_atom": 29}, "notes_on_the_results": {"notes": ["No lower state came from starting with parallel spins."]}, "run_times": {"relaxation_and_ground_state": ["The learned potential PET-MAD, first guess at the structure, which DFT may not use (12 atoms): 11 s on 4 vCPUs (Intel Xeon).", "r²SCAN single point, 5 runs (12 atoms): from 13 s (49 k-points, spin-polarised) to 34 s (500 k-points) on 4 vCPUs (Intel Xeon), summing to 1.8 min.", "r²SCAN relaxation, 2 runs (12 atoms): 23 s (196 k-points, 5 steps) and 35 s (500 k-points, 4 steps) on 16 vCPUs (Intel Xeon).", "r²SCAN single point with band energies (12 atoms, 242 k-points, bands at 98 k-points): 21 s on 16 vCPUs (Intel Xeon).", "Together these used 29 vCPU-minutes."]}}